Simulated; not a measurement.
{"formula": "BaS", "space_group": "Fm-3m", "property": "relaxed structure and ground state", "method": {"name": "rev-vdW-DF2", "program": "VASP 6.6.1", "in_general": "The crystal is relaxed with density functional theory in VASP, a plane-wave PAW code, using rev-vdW-DF2, a nonlocal van der Waals functional, with spin. DFT starts from a learned potential's guess (PET-MAD or PET-OMat) where that lies near the starting structure, and from the starting structure too where the guess goes far. A few collinear magnetic orders are tried wherever a moment survives, and the relaxation keeps the starting symmetry unless such an order lowers it. All this is at 0 K, for perfectly ordered crystals, without zero-point energy, spin–orbit coupling or a Hubbard U. VASP gives the energies, forces and stresses, and our own optimiser moves the atoms and the cell, with the stress corrected for the finite cutoff."}, "structure": {"cell": {"a": 6.376}, "sites": [["Ba", "4a", 0, 0, 0], ["S", "4b", 0.5, 0.5, 0.5]], "relaxed_in": "rev-vdW-DF2", "starting_structure": "a measured one from the Crystallography Open Database", "before_relaxation": {"space_group": "Fm-3m", "cell": {"a": 6.388}, "sites": [["Ba", "4a", 0, 0, 0], ["S", "4b", 0.5, 0.5, 0.5]]}}, "values": {"volume_Å3_per_atom": 32.4, "density_g_per_cm3": 4.34, "formation_energy_eV_per_atom": -2.238, "band_gap_eV": 2.12, "least_direct_gap_eV": 2.22, "magnetic_order": "none"}, "measured": ["Measured at an unlisted temperature: a = 6.388 Å (Wyckoff, Crystal Structures, volume 1, 1963; COD 9008600). The relaxed volume is 0.6% smaller."], "notes_on_the_results": {"notes": ["Relaxed BaS: space group Fm-3m, 2 atoms in the primitive cell, 32.40 Å³ per atom, 4.34 g/cm³", "Neighbours: Ba has 6 S at 3.19 Å [BaS₆ octahedron]. S has 6 Ba at 3.19 Å.", "Formation energy: −2.238 eV per atom, from bcc Ba (space group Im-3m) and orthorhombic S₈ (space group Fddd).", "Magnetism: no moments survive from a start with parallel spins.", "Band gap (rev-vdW-DF2): 2.12 eV, indirect, from Γ to X. The least direct gap is 2.22 eV, at X."]}, "run_times": {"this_calculation": ["VASP, rev-vdW-DF2 single point, 2 runs (2 atoms): 10 s (4×4×4 k-mesh, spin-polarised, light settings) and 14 s (7×7×7 k-mesh) on 16 vCPUs (AMD EPYC).", "The learned potential PET-OMat, finite-difference Hessian to precondition DFT's relaxation (2 atoms): 8 s on 4 vCPUs (AMD EPYC).", "VASP, rev-vdW-DF2 relaxation (2 atoms, 4×4×4 k-mesh, 3 steps): 35 s on 16 vCPUs (AMD EPYC).", "VASP, rev-vdW-DF2 single point with band energies (2 atoms, 5×5×5 k-mesh, bands at 66 k-points): 18 s on 16 vCPUs (AMD EPYC).", "Together these used 21 vCPU-minutes."]}}